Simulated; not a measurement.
{"formula": "KAgY2Br8", "space_group": "P2/m", "property": "effective masses", "method": {"name": "r²SCAN+rVV10 without spin–orbit coupling or phonons, as the bare bands' conductivity masses, averaged over each edge's carriers at 300 K", "program": "The DFT code and BoltzTraP2 26.3.1", "known_error": "In our tests against HSE06 with spin–orbit coupling, r²SCAN's mean masses were 8% off for the electrons of 12 semiconductors and 13% off for the holes of nine, which were mostly too light."}, "notes": ["A carrier's mass is the harmonic mean over directions.", "The distance to the next band is the least at one k-point, among the states within 0.1 eV of the edge.", "Values are capped at 50 mₑ. A heavier mass is only rough, and the interpolation's noise can make it far too light.", "Coordinates of k are in the reciprocal axes of the conventional cell.", "The remaining notes are on the crystal's structure and ground state.", "r²SCAN+rVV10 puts Cu's and Ag's filled d levels too high, so such a compound's gap is typically 1 to 2 eV too narrow, and can close."], "values": {"electron_mass_mₑ": 1.6, "electron_masses_by_direction_mₑ": {"along b": 0.56, "at 7° from [10−1]": 17, "at 4° from [101]": "over 50"}, "electron_density_of_states_mass_mₑ": 4.9, "effective_density_of_conduction_states_at_300_K_per_cm3": 2.7e+20, "conduction_bottom_at": "Γ", "distance_to_the_next_conduction_band_eV": 0.5, "hole_mass_mₑ": 2.6, "hole_masses_by_direction_mₑ": {"at 3° from [101]": 0.9, "along [10−1]": 32, "along b": 35}, "hole_density_of_states_mass_mₑ": 5.2, "effective_density_of_valence_states_at_300_K_per_cm3": 3e+20, "valence_top_at": "zone-boundary point k = (0, 0.5, 0)", "distance_to_the_next_valence_band_eV": 0.53}, "structure": {"cell": {"a": 6.638, "b": 8.475, "c": 6.983, "beta": 93.42}, "sites": [["K", "1a", 0, 0, 0], ["Ag", "1b", 0, 0.5, 0], ["Y", "2l", 0.5, 0.2573, 0.5], ["Br", "2m", 0.2687, 0, 0.6312], ["Br", "2n", 0.2578, 0.5, 0.6449], ["Br", "4o", 0.2661, 0.2736, 0.1635]], "relaxed_in": "r²SCAN+rVV10", "starting_structure": "a calculated one from the Alexandria database"}, "ground_state": {"method": "r²SCAN+rVV10", "program": "dft", "energy_above_hull_meV_per_atom": 56, "magnetic_order": "none"}, "notes_on_the_results": {"notes": ["Electrons, whose edge lies at Γ: 0.56 mₑ along b, 17.4 at 7° from [10−1] and 110 at 4° from [101], with a harmonic mean of 1.62. Their density-of-states mass, with all bands and valleys, is 4.93 mₑ. At the edge's own wavevector, the next band lies 0.81 eV higher. Among the states within 0.1 eV of the edge, that vertical distance falls to about 0.50 eV."]}, "run_times": {"this_property": ["r²SCAN+rVV10 single point with band energies, 5 runs (12 atoms, 36 k-points): from 9 s (bands at 52 k-points) to 44 s (bands at 260 k-points) on 16 vCPUs (Intel Xeon), summing to 1.9 min.", "BoltzTraP2, band interpolation and Boltzmann transport (12 atoms, 2 bands, 561 irreducible k-points): 5 s on 4 vCPUs (AMD EPYC).", "Together these used 32 vCPU-minutes."]}}